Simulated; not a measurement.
{"formula": "Fe2CoPdN", "space_group": "P4/mmm", "property": "orbital make-up of the electronic states", "method": {"name": "r²SCAN, with Löwdin's projections of the states", "program": "our DFT code", "known_error": "In our tests on 61 crystals, our DFT code and VASP agreed within 0.05 eV on a centre and 1 point on a share nine times in ten, but another choice of orbitals often changes a share by 10 to 60% of itself, and typically moves a centre by 0.1 eV, or by 0.3 for an early metal's d and 0.7 for a metal's p."}, "notes": ["Our DFT code projects the states on free atoms' orbitals, made orthogonal by Löwdin's method, and our own script averages over energy, so counts and shares are approximate.", "A shell's centre is the mean energy of the middle 80% of its filled states, over all its element's atoms, and its marks are the means around their 10% and 90% points. Its count includes its share of the bonds, so a formally empty shell has one too.", "What a shell has below the lowest energy that is counted, as in the 2s bands of N, O and F, is left out, so its count can be short.", "Energies are from the Fermi level, and states are counted down to −12 eV. A shell may have gaps between its marks, so its centre is a mean and needn't be a level. Weight in a distant band can pull a mark far out, and the centre too.", "Densities of states are of both spins, and are converged to about 5%, except beside narrow peaks and in dips. Those at the Fermi level are averaged over about 0.1 eV, so beside a steep edge they take in its tail.", "The rest of the states lies in shells that aren't named, such as most elements' outer s, or in no orbital, as between the atoms. Most metals' empty p shells aren't projected on, so their neighbours' counts and shares take in part of that weight.", "The remaining notes are on the crystal's structure and ground state.", "r²SCAN can give a metal moments that are too large, or that the real one lacks, and can choose the wrong order."], "structure": {"cell": {"a": 3.866, "c": 3.761}, "sites": [["Fe", "2e", 0, 0.5, 0.5], ["Co", "1a", 0, 0, 0], ["Pd", "1c", 0.5, 0.5, 0], ["N", "1b", 0, 0, 0.5]], "relaxed_in": "r²SCAN", "starting_structure": "a calculated one from the Open Quantum Materials Database"}, "values": {"filled_shells": {"Fe 3d": {"electrons_per_atom": 6.5, "centre_eV": -3.48, "lower_mark_eV": -6.0, "upper_mark_eV": -1.0}, "Co 3d": {"electrons_per_atom": 7.7, "centre_eV": -2.45, "lower_mark_eV": -5.3, "upper_mark_eV": -0.8}, "Pd 4d": {"electrons_per_atom": 9.4, "centre_eV": -3.43, "lower_mark_eV": -5.1, "upper_mark_eV": -1.7}, "N 2p": {"electrons_per_atom": 4.4, "centre_eV": -6.68, "lower_mark_eV": -8.4, "upper_mark_eV": -2.4}}, "states_at_the_fermi_level_per_eV_per_atom": 0.53, "mean_states_per_eV_per_atom_in_ranges_from_the_fermi_level": {"−1.5 to 0 eV": 0.76, "−0.3 to 0 eV": 0.44, "0 to 0.3 eV": 0.67, "0 to 1.5 eV": 0.87}, "shares_at_the_fermi_level_percent": {"Fe 3d": 59, "Co 3d": 20, "Pd 4d": 8, "N 2p": 6, "the rest": 7}, "states_at_the_fermi_level_per_eV_per_atom_of_its_element": {"Fe 3d": 0.78, "Co 3d": 0.54, "Pd 4d": 0.22, "N 2p": 0.15}}, "ground_state": {"method": "r²SCAN", "program": "our DFT code", "energy_above_hull_meV_per_atom": 31, "magnetic_order": "ferromagnetic"}, "notes_on_the_results": {"notes": ["Within 1.5 eV of the Fermi level the density of states, per eV and atom and averaged over about 0.1 eV, is highest (1.37) at +1.15 eV. It stays above half of that from +0.88 to +1.43 eV. Within 1.5 eV of the Fermi level it is lowest (0.40) at −0.25 eV."]}, "run_times": {"this_property": ["Our DFT code, r²SCAN single point with density of states (5 atoms, 810 k-points, 5,202-point k-mesh for the density of states, spin-polarised): 18 s on 16 vCPUs (AMD EPYC)."]}}